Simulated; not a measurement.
{"formula": "Ag2HgRuF8", "space_group": "P2/m", "property": "magnetic ordering temperature, exchange couplings and magnons", "method": {"name": "r²SCAN fit to collinear orders' energies, with a classical Monte Carlo", "program": "The DFT code and UppASD 6.0.2", "known_error": "On insulators in our tests, it came within a quarter of the measured ordering temperature for 8 of 17, and was mostly too high."}, "notes": ["The couplings are from the energies of collinear orders, with the relaxed crystal held. 14 runs were made, in cells of up to 24 atoms. The k-meshes have 48 to 60 points.", "The magnons are from linear spin-wave theory without anisotropy.", "The Curie–Weiss temperature is much rougher than an ordering temperature, and can have the wrong sign where couplings compete.", "A coupling's neighbours are the number of such pairs that an atom of its first site has, on average.", "With the same couplings, quantum spins S would have mean-field and Curie–Weiss temperatures (S + 1)/S times as large as these classical ones.", "The values leave out spin–orbit coupling.", "The remaining notes are on the crystal's structure and ground state.", "The magnetic orders were compared without spin–orbit coupling, which is strong on Ru, and can change which is lowest.", "r²SCAN can choose the wrong magnetic order, or give one to a crystal that really has none."], "caution": "The crystal's structure or ground state is in some doubt; see the notes after the results.", "values": {"neel_temperature_K": 4.6, "mean_field_temperature_K": 6.9, "curie_weiss_temperature_K": -1.2, "model_keeps_the_order": true, "magnon_bandwidth_meV": 2.5, "fastest_magnon_speed_km_per_s": 1.1, "slowest_magnon_speed_km_per_s": 0.4, "mean_spins_with_what_they_induce_μB": {"Ru": 2.0}, "chief_couplings": [{"pair": "Ru–Ru", "distance_Å": 4.79, "neighbours": 2, "spins": "opposed", "J_meV": -0.1}, {"pair": "Ru–Ru", "distance_Å": 5.28, "neighbours": 2, "spins": "parallel", "J_meV": 0.38}, {"pair": "Ru–Ru", "distance_Å": 6.97, "neighbours": 2, "spins": "opposed", "J_meV": -0.35}, {"pair": "Ru–Ru", "distance_Å": 7.35, "neighbours": 2, "spins": "opposed", "J_meV": -0.06}, {"pair": "Ru–Ru", "distance_Å": 8.78, "neighbours": 4, "spins": "parallel", "J_meV": 0.0}, {"pair": "Ru–Ru", "distance_Å": 9.05, "neighbours": 4, "spins": "opposed", "J_meV": 0.0}]}, "structure": {"cell": {"a": 4.793, "b": 7.353, "c": 5.285, "beta": 92.59}, "sites": [["Ag", "2i", 0, 0.2575, 0], ["Hg", "1g", 0.5, 0, 0.5], ["Ru", "1h", 0.5, 0.5, 0.5], ["F", "2m", 0.163, 0, 0.2459], ["F", "2n", 0.1716, 0.5, 0.2883], ["F", "4o", 0.362, 0.3035, 0.7101]], "relaxed_in": "r²SCAN", "starting_structure": "a calculated one from the Alexandria database"}, "ground_state": {"method": "r²SCAN", "program": "dft", "energy_above_hull_meV_per_atom": 14, "magnetic_order": "antiferromagnetic"}, "notes_on_the_results": {"notes": ["They are fitted to E = −Σ J e·e over pairs of unit vectors, so a positive J favours parallel spins. There are 6 couplings, out to 9.1 Å, which take in those of longer bonds. The fit has no separate term for one bond within that reach, at 7.29 Å, so its coupling is either missing or taken in by others. The fit misses the energies by 0.01 meV per spin, where those energies span 1.6 meV per spin.", "All of one atom's couplings add up to: Ru +1.79 meV. In such a sum each counts as positive where it favours this order. In the model, parallel spins lie 1.0 meV per spin above this order, with the structure held.", "In the model this order is stable against every small turn, so no spiral, canting or other order lies lower.", "The remaining notes are on the crystal's structure and ground state.", "Without a U, the gap in r²SCAN of a compound with moments on an open d shell can be several times too narrow."]}, "run_times": {"this_property": ["r²SCAN single point, 14 runs (24 atoms, spin-polarised): from 15 s to 50 s (both of those: 54 k-points) on 16 vCPUs (Intel Xeon), summing to 6.1 min.", "UppASD, classical Heisenberg Monte Carlo temperature scan with the model's ground state and spin waves (2 spins and 16 couplings per cell, supercells of some thousands of spins): 25 s on 16 vCPUs (AMD EPYC).", "Together these used 1.7 vCPU-hours."]}}